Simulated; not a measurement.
{"material": "PdSn₄ on InAlP₂(001)", "family": "metallic compounds on III–V and II–VI semiconductors", "design": {"semiconductor": "InAlP2", "face": "(001)", "contact": "PdSn4"}, "name": "PdSn₄ on InAlP₂(001)", "semiconductor": "InAlP2", "semiconductor_face": "(001)", "contact": "PdSn4", "contact_structure": "relaxed from COD 1536196", "contact_space_group": "Ccce", "spin": "none, so any magnetic order is left out", "terminating_element": null, "segregated_element": null, "method": "Periodic cells of alternating semiconductor and contact, each with two interfaces and its own orientation of the contact, which takes the strain. The learned potential PET-MAD chose each cell's endings and arrangement. Our DFT code then relaxed all but the semiconductor's middle in r²SCAN (PAW, 480 eV). A barrier joins r²SCAN's Fermi level to the bulk's HSE06 band edges through the electrostatic potential in that middle, with spin–orbit coupling in the valence edge. It and the interface energy are means of the cell's two interfaces. The interface energy is against the bulk semiconductor and the strained contact, whose strain energy is the learned potential's, at the chemical potentials given, which are in the middle of any range that is left free, and against the pure element for any added atoms. That with no reservoir has each cell at the potentials that favour it least, of those that the two crystals allow with the difference between the two mixed elements held as given. A relaxation has settled once its forces are under 0.12 eV/Å and the next step promises under 0.03 eV, or once they are under 0.35 eV/Å and two steps have gained under 0.03 eV.", "check_against_measurements": {"summary": "This method failed its comparison with measurements on such contacts. Against 47 published barriers of cleanly laid contacts on III–V crystals, nearly all pure metals and two on an antimony-covered face, it was 0.30 eV off (root mean square), and 0.19 eV too low on average. The difference between two contacts on one crystal was 0.22 eV off, which is worse than the 0.17 eV of predicting none, though the difference between two semiconductors under one metal did beat that. These compounds, the ordered alloys and interface energies are unchecked. So these values are this method's, and aren't known to be a real contact's.", "properties": {}}, "notes": ["every interface is clean and at 0 K; the search lets the outer 3 to 4 Å of each crystal mix, which for a reactive metal can take up most or all of the contact, as that may be only 11 Å thick", "the search is short and can miss the lowest arrangement, and the barriers have no image lowering or band bending", "the k-mesh is shifted to leave out the zone's centre, so states at a band's very edge aren't sampled; a negative barrier means that the Fermi level lies in the band, and its size is rough", "VASP supplied the band edges' small steps from the k-mesh to the true extrema, and the spin–orbit shift", "the two mixed elements' chemical potentials differ as the energies of formation of InP and AlP do, or as nearly as the contact allows", "InAlP₂ is an ordered crystal, which stands for the alloy with equal parts"], "caution": "Some of these results are doubtful; see the notes after them.", "electron_barrier_eV": 1.12, "hole_barrier_eV": 1.11, "hse06_band_gap_eV": 2.23, "interface_energy_J_per_m2": 0.62, "interface_energy_with_no_reservoir_J_per_m2": 0.91, "values_are": "means over the cells", "cells_without_a_result": 0, "barrier_standard_error_eV": 0.1, "barrier_standard_error_is": "from the 0.14 eV by which such a contact's cells usually scatter", "chemical_potentials_against_the_elements_eV": {"In": -0.36, "Al": -1.1, "P": -0.36, "Pd": -0.63, "Sn": -0.16}, "cells": [{"contact_face": "(010)", "contact_strains_percent": [-1.4, -2.3], "area_angstrom2": 80.5, "formula": "Al20In20P45Pd9Sn34", "electron_barrier_eV": 1.03, "hole_barrier_eV": 1.21, "interface_energy_J_per_m2": 0.55, "k_mesh": [4, 4, 1], "largest_force_eV_per_angstrom": 0.077, "relaxation_settled": true, "thickest_mixed_layer_angstrom": 0.0, "contact_atoms": 43, "contact_atoms_over_3.6_angstrom_from_the_semiconductors": 33, "structure_from_the_learned_potential": {"lattice_angstrom": [[4.012, 8.024, 0.0], [-8.024, 4.012, 0.0], [2.962, -3.785, 37.988]], "species": ["Pd", "Sn", "Sn", "Sn", "Sn", "Sn", "Sn", "Sn", "Pd", "Pd", "Pd", "Pd", "Sn", "Sn", "Sn", "Sn", "Sn", "Sn", "P", "P", "P", "P", "P", "In", "In", "In", "In", "In", "P", "P", "P", "P", "P", "Al", "Al", "Al", "Al", "Al", "P", "P", "P", "P", "P", "In", "In", "In", "In", "In", "P", "P", "P", "P", "P", "Al", "Al", "Al", "Al", "Al", "P", "P", "P", "P", "P", "In", "In", "In", "In", "In", "P", "P", "P", "P", "P", "Al", "Al", "Al", "Al", "Al", "P", "P", "P", "P", "P", "In", "In", "In", "In", "In", "P", "P", "P", "P", "P", "Al", "Al", "Al", "Al", "Al", "P", "P", "P", "P", "P", "Sn", "Sn", "Sn", "Sn", "Sn", "Sn", "Sn", "Sn", "Sn", "Sn", "Sn", "Sn", "Sn", "Pd", "Pd", "Pd", "Pd", "Sn", "Sn", "Sn", "Sn", "Sn", "Sn", "Sn", "Sn"], "cartesian_positions_angstrom": [[-4.928, 8.855, -16.594], [0.625, 3.864, -16.525], [-0.755, 6.978, -16.556], [-3.799, 6.274, -16.418], [-2.319, 9.424, -16.497], [2.432, 7.792, -16.297], [-2.797, 2.594, -16.177], [-6.275, 4.638, -16.044], [-1.684, 4.804, -15.278], [-0.344, 1.964, -14.942], [0.96, 6.076, -14.761], [-4.948, 2.575, -14.62], [-4.391, 9.774, -14.151], [0.042, 8.258, -13.336], [0.034, 4.027, -13.165], [-3.857, 4.401, -13.055], [0.013, 0.328, -12.907], [-3.986, 7.354, -12.752], [-1.863, 7.953, -11.447], [1.923, 8.115, -11.428], [-5.945, 4.079, -11.39], [-1.905, 4.042, -11.397], [1.95, 3.919, -11.344], [-2.018, 10.008, -9.942], [2.002, 6.044, -9.932], [-2.029, 2.042, -9.829], [-1.92, 6.019, -9.809], [-6.065, 5.99, -9.729], [-4.013, 10.033, -8.354], [-0.042, 10.05, -8.311], [-3.976, 6.026, -8.29], [0.065, 6.023, -8.264], [-0.053, 2.004, -8.226], [-3.999, 8.041, -7.012], [-4.016, 4.021, -6.992], [0.006, 8.046, -6.997], [-4.023, 12.012, -6.989], [0.012, 4.024, -6.962], [-6.023, 4.011, -5.701], [2.029, 4.011, -5.696], [2.003, 8.02, -5.692], [-2.008, 4.013, -5.694], [-2.0, 8.028, -5.704], [-2.006, 10.03, -4.14], [-6.018, 6.018, -4.14], [2.006, 6.018, -4.14], [-2.006, 2.006, -4.14], [-2.006, 6.018, -4.14], [0.0, 10.03, -2.588], [-4.012, 6.018, -2.588], [-4.012, 10.03, -2.588], [0.0, 2.006, -2.588], [0.0, 6.018, -2.588], [-4.012, 4.012, -1.294], [-4.012, 8.024, -1.294], [0.0, 0.0, -1.294], [0.0, 4.012, -1.294], [0.0, 8.024, -1.294], [-6.018, 4.012, 0.0], [2.006, 4.012, 0.0], [2.006, 8.024, 0.0], [-2.006, 4.012, 0.0], [-2.006, 8.024, 0.0], [-2.006, 10.03, 1.552], [-6.018, 6.018, 1.552], [2.006, 6.018, 1.552], [-2.006, 2.006, 1.552], [-2.006, 6.018, 1.552], [0.0, 10.03, 3.104], [-4.012, 6.018, 3.104], [-4.012, 10.03, 3.104], [0.0, 2.006, 3.104], [0.0, 6.018, 3.104], [-4.012, 4.012, 4.398], [-4.012, 8.024, 4.398], [0.0, 0.0, 4.398], [0.0, 4.012, 4.398], [0.0, 8.024, 4.398], [-6.015, 4.012, 5.69], [2.006, 4.009, 5.705], [2.005, 8.01, 5.692], [-2.004, 4.011, 5.703], [-2.008, 8.006, 5.701], [-2.018, 10.026, 7.221], [-2.003, 1.994, 7.23], [-6.013, 6.01, 7.243], [1.998, 6.018, 7.252], [-2.014, 6.009, 7.262], [-0.009, 10.011, 8.762], [-0.001, 1.941, 8.805], [-4.026, 6.052, 8.826], [-4.007, 10.077, 8.81], [0.0, 5.961, 8.826], [-4.043, 3.995, 10.047], [0.008, 8.008, 10.059], [-4.008, 8.098, 10.102], [0.032, 3.918, 10.095], [-8.005, 4.007, 10.185], [-2.023, 3.912, 11.317], [-1.984, 8.086, 11.366], [1.969, 7.981, 11.449], [-6.002, 8.028, 11.436], [-5.971, 4.007, 11.466], [-2.102, 5.972, 12.846], [1.066, 5.981, 12.876], [-2.643, 1.972, 12.964], [-5.17, 6.041, 12.897], [-1.646, 10.021, 13.187], [-3.303, 8.282, 15.649], [-1.461, 2.211, 15.683], [-3.467, 11.476, 15.712], [2.006, 5.663, 15.645], [-6.17, 6.227, 15.628], [-4.24, 3.631, 15.825], [-1.546, 5.616, 15.757], [-0.101, 8.365, 15.848], [-3.849, 5.96, 17.229], [2.229, 7.969, 17.302], [0.222, 3.968, 17.082], [-1.825, 9.95, 17.435], [0.536, 6.268, 18.622], [-5.529, 4.312, 18.73], [-5.495, 7.632, 18.569], [0.509, 9.542, 18.913], [-4.148, 10.364, 18.844], [-2.139, 4.301, 18.789], [-2.196, 7.579, 18.779], [-0.196, 1.7, 18.746]]}, "structure_relaxed_in_r2scan": {"lattice_angstrom": [[4.012, 8.024, 0.0], [-8.024, 4.012, 0.0], [2.969, -3.878, 38.043]], "species": ["Pd", "Sn", "Sn", "Sn", "Sn", "Sn", "Sn", "Sn", "Pd", "Pd", "Pd", "Pd", "Sn", "Sn", "Sn", "Sn", "Sn", "Sn", "P", "P", "P", "P", "P", "In", "In", "In", "In", "In", "P", "P", "P", "P", "P", "Al", "Al", "Al", "Al", "Al", "P", "P", "P", "P", "P", "In", "In", "In", "In", "In", "P", "P", "P", "P", "P", "Al", "Al", "Al", "Al", "Al", "P", "P", "P", "P", "P", "In", "In", "In", "In", "In", "P", "P", "P", "P", "P", "Al", "Al", "Al", "Al", "Al", "P", "P", "P", "P", "P", "In", "In", "In", "In", "In", "P", "P", "P", "P", "P", "Al", "Al", "Al", "Al", "Al", "P", "P", "P", "P", "P", "Sn", "Sn", "Sn", "Sn", "Sn", "Sn", "Sn", "Sn", "Sn", "Sn", "Sn", "Sn", "Sn", "Pd", "Pd", "Pd", "Pd", "Sn", "Sn", "Sn", "Sn", "Sn", "Sn", "Sn", "Sn"], "cartesian_positions_angstrom": [[-4.944, 8.908, -16.594], [0.622, 3.851, -16.534], [-0.791, 6.982, -16.542], [-3.802, 6.33, -16.416], [-2.33, 9.427, -16.438], [2.325, 7.803, -16.33], [-2.8, 2.607, -16.205], [-6.237, 4.703, -16.104], [-1.678, 4.779, -15.27], [-0.368, 1.935, -14.964], [0.929, 6.044, -14.749], [-4.91, 2.594, -14.615], [-4.436, 9.737, -14.151], [0.06, 8.268, -13.337], [0.048, 4.015, -13.168], [-3.904, 4.402, -12.99], [0.018, 0.29, -12.934], [-3.986, 7.353, -12.718], [-1.854, 7.958, -11.446], [1.945, 8.094, -11.431], [-5.97, 4.07, -11.367], [-1.898, 4.034, -11.409], [1.94, 3.91, -11.332], [-2.012, 9.994, -9.925], [2.004, 6.04, -9.923], [-2.014, 2.025, -9.842], [-1.908, 6.014, -9.82], [-6.064, 5.987, -9.719], [-4.011, 10.025, -8.346], [-0.026, 10.044, -8.313], [-3.967, 6.017, -8.298], [0.064, 6.02, -8.261], [-0.052, 2.003, -8.223], [-3.998, 8.028, -7.014], [-4.01, 4.016, -6.998], [0.008, 8.041, -6.997], [-4.02, 12.01, -6.989], [0.012, 4.02, -6.961], [-6.019, 4.011, -5.699], [2.029, 4.01, -5.692], [2.005, 8.02, -5.688], [-2.008, 4.014, -5.688], [-2.0, 8.029, -5.7], [-2.006, 10.03, -4.14], [-6.018, 6.018, -4.14], [2.006, 6.018, -4.14], [-2.006, 2.006, -4.14], [-2.006, 6.018, -4.14], [0.0, 10.03, -2.588], [-4.012, 6.018, -2.588], [-4.012, 10.03, -2.588], [0.0, 2.006, -2.588], [0.0, 6.018, -2.588], [-4.012, 4.012, -1.294], [-4.012, 8.024, -1.294], [0.0, 0.0, -1.294], [0.0, 4.012, -1.294], [0.0, 8.024, -1.294], [-6.018, 4.012, 0.0], [2.006, 4.012, 0.0], [2.006, 8.024, 0.0], [-2.006, 4.012, 0.0], [-2.006, 8.024, 0.0], [-2.006, 10.03, 1.552], [-6.018, 6.018, 1.552], [2.006, 6.018, 1.552], [-2.006, 2.006, 1.552], [-2.006, 6.018, 1.552], [0.0, 10.03, 3.104], [-4.012, 6.018, 3.104], [-4.012, 10.03, 3.104], [0.0, 2.006, 3.104], [0.0, 6.018, 3.104], [-4.012, 4.012, 4.398], [-4.012, 8.024, 4.398], [0.0, 0.0, 4.398], [0.0, 4.012, 4.398], [0.0, 8.024, 4.398], [-6.016, 4.015, 5.688], [2.007, 4.011, 5.698], [2.006, 8.019, 5.689], [-2.004, 4.015, 5.697], [-2.007, 8.012, 5.696], [-2.013, 10.029, 7.226], [-1.998, 2.0, 7.234], [-6.006, 6.014, 7.247], [2.008, 6.02, 7.248], [-2.004, 6.012, 7.264], [-0.004, 10.02, 8.759], [0.006, 1.955, 8.794], [-4.014, 6.058, 8.816], [-4.004, 10.08, 8.799], [0.013, 5.972, 8.811], [-4.041, 4.005, 10.043], [0.021, 8.013, 10.051], [-4.007, 8.1, 10.095], [0.049, 3.936, 10.085], [-7.992, 4.016, 10.168], [-2.01, 3.941, 11.292], [-1.976, 8.108, 11.346], [1.988, 7.985, 11.425], [-5.996, 8.039, 11.434], [-5.968, 4.028, 11.457], [-2.071, 5.997, 12.831], [1.08, 5.997, 12.862], [-2.585, 1.996, 12.903], [-5.155, 6.064, 12.892], [-1.581, 10.041, 13.142], [-3.32, 8.263, 15.732], [-1.501, 2.201, 15.664], [-3.505, 11.431, 15.688], [1.951, 5.663, 15.658], [-6.194, 6.222, 15.62], [-4.322, 3.652, 15.809], [-1.584, 5.583, 15.751], [-0.146, 8.414, 15.837], [-3.863, 5.944, 17.278], [2.186, 7.969, 17.312], [0.2, 3.926, 17.106], [-1.832, 9.958, 17.454], [0.542, 6.216, 18.696], [-5.502, 4.294, 18.798], [-5.515, 7.611, 18.623], [0.494, 9.489, 18.946], [-4.16, 10.426, 18.879], [-2.111, 4.321, 18.821], [-2.208, 7.586, 18.839], [-0.22, 1.686, 18.789]]}}, {"contact_face": "(110)", "contact_strains_percent": [-1.4, -4.3], "area_angstrom2": 80.5, "formula": "Al20In24P40Pd12Sn34", "electron_barrier_eV": 1.21, "hole_barrier_eV": 1.02, "interface_energy_J_per_m2": 0.69, "rough_electron_barriers_at_the_semiconductors_upper_and_lower_faces_from_the_field_in_its_middle_eV": [1.31, 1.12], "k_mesh": [4, 4, 1], "largest_force_eV_per_angstrom": 0.07, "relaxation_settled": true, "thickest_mixed_layer_angstrom": 0.1, "contact_atoms": 46, "contact_atoms_over_3.6_angstrom_from_the_semiconductors": 29, "structure_from_the_learned_potential": {"lattice_angstrom": [[4.012, 8.024, 0.0], [-8.024, 4.012, 0.0], [3.6, -2.478, 38.132]], "species": ["Sn", "Sn", "Pd", "Pd", "Sn", "Pd", "Sn", "Sn", "Pd", "Sn", "Pd", "Sn", "Sn", "In", "Sn", "In", "In", "In", "P", "P", "P", "P", "P", "Al", "Al", "Al", "Al", "Al", "P", "P", "P", "P", "P", "In", "In", "In", "In", "In", "P", "P", "P", "P", "P", "Al", "Al", "Al", "Al", "Al", "P", "P", "P", "P", "P", "In", "In", "In", "In", "In", "P", "P", "P", "P", "P", "Al", "Al", "Al", "Al", "Al", "P", "P", "P", "P", "P", "In", "In", "In", "In", "In", "P", "P", "P", "P", "P", "Al", "Al", "Al", "Al", "Al", "P", "P", "P", "P", "P", "In", "In", "In", "In", "In", "Sn", "Sn", "Pd", "Sn", "Pd", "Pd", "Sn", "Sn", "Sn", "Sn", "Pd", "Pd", "Sn", "Sn", "Sn", "Sn", "Sn", "Sn", "Sn", "Sn", "Sn", "Sn", "Pd", "Pd", "Sn", "Sn", "Sn", "Sn", "Sn", "Sn", "Sn", "Sn"], "cartesian_positions_angstrom": [[-1.251, 5.179, -14.208], [-2.975, 11.054, -14.139], [-2.0, 2.537, -14.209], [-4.263, 8.69, -14.35], [1.63, 5.874, -13.1], [0.442, 8.304, -13.15], [-4.182, 2.876, -12.63], [-4.087, 6.194, -12.885], [-6.274, 4.493, -11.966], [-0.893, 3.706, -11.726], [-6.224, 7.508, -11.943], [-1.101, 0.499, -11.955], [-1.984, 8.268, -11.78], [-2.176, 10.608, -10.006], [-1.943, 5.918, -9.957], [2.027, 5.362, -9.96], [-6.04, 5.934, -9.768], [-2.022, 1.949, -9.646], [-0.155, 10.069, -8.357], [0.051, 6.004, -8.343], [-4.071, 10.052, -8.358], [-3.93, 6.009, -8.297], [0.021, 2.023, -8.139], [-0.022, 8.042, -7.053], [-3.95, 8.059, -7.032], [3.96, 7.995, -6.962], [-4.007, 4.004, -6.988], [0.013, 4.052, -6.935], [-6.03, 4.001, -5.704], [2.061, 4.021, -5.708], [1.955, 8.025, -5.699], [-2.01, 4.015, -5.682], [-1.985, 8.022, -5.706], [-2.006, 10.03, -4.14], [-6.018, 6.018, -4.14], [2.006, 6.018, -4.14], [-2.006, 2.006, -4.14], [-2.006, 6.018, -4.14], [0.0, 10.03, -2.588], [-4.012, 6.018, -2.588], [-4.012, 10.03, -2.588], [0.0, 2.006, -2.588], [0.0, 6.018, -2.588], [-4.012, 4.012, -1.294], [-4.012, 8.024, -1.294], [0.0, 0.0, -1.294], [0.0, 4.012, -1.294], [0.0, 8.024, -1.294], [-6.018, 4.012, 0.0], [2.006, 4.012, 0.0], [2.006, 8.024, 0.0], [-2.006, 4.012, 0.0], [-2.006, 8.024, 0.0], [-2.006, 10.03, 1.552], [-6.018, 6.018, 1.552], [2.006, 6.018, 1.552], [-2.006, 2.006, 1.552], [-2.006, 6.018, 1.552], [0.0, 10.03, 3.104], [-4.012, 6.018, 3.104], [-4.012, 10.03, 3.104], [0.0, 2.006, 3.104], [0.0, 6.018, 3.104], [-4.012, 4.012, 4.398], [-4.012, 8.024, 4.398], [0.0, 0.0, 4.398], [0.0, 4.012, 4.398], [0.0, 8.024, 4.398], [-6.016, 4.007, 5.691], [2.005, 4.005, 5.693], [2.003, 8.013, 5.694], [-2.005, 4.0, 5.687], [-2.005, 8.027, 5.695], [-2.01, 1.998, 7.248], [-6.033, 6.011, 7.251], [-2.009, 6.009, 7.236], [1.998, 6.007, 7.256], [-1.992, 10.034, 7.26], [-4.016, 5.979, 8.776], [0.018, 9.972, 8.824], [-4.011, 10.087, 8.79], [-0.014, 2.033, 8.822], [-0.018, 5.968, 8.812], [-3.997, 8.033, 10.0], [-3.999, 3.971, 10.095], [0.027, 7.945, 10.13], [-0.043, 4.002, 10.175], [-0.026, 0.054, 10.128], [-2.024, 7.974, 11.316], [-5.974, 8.104, 11.316], [-6.017, 3.973, 11.388], [-2.067, 3.967, 11.517], [2.017, 7.976, 11.49], [-5.519, 6.056, 12.712], [-2.307, 6.058, 13.012], [-2.274, 9.944, 12.93], [2.708, 5.956, 12.997], [-2.62, 1.926, 13.011], [1.033, 3.305, 14.951], [0.047, 6.752, 14.739], [-0.41, 9.439, 14.962], [-5.297, 3.886, 15.419], [-4.24, 6.355, 15.039], [2.3, 5.529, 15.648], [-3.009, 8.701, 15.674], [-2.064, 5.242, 16.231], [3.888, 7.663, 16.25], [-1.66, 2.304, 15.834], [0.242, 3.959, 17.682], [-1.888, 10.207, 17.745], [-5.257, 7.022, 17.504], [0.357, 8.804, 17.521], [-4.384, 4.382, 18.371], [1.65, 6.289, 18.179], [-1.499, 5.669, 19.119], [0.365, -0.168, 19.223], [-1.473, 2.376, 19.156], [-3.384, 8.514, 19.338], [-4.616, 1.864, 20.405], [1.413, 3.777, 20.318], [-3.147, 4.123, 20.779], [2.795, 6.199, 20.715], [-5.69, 5.03, 21.34], [0.228, 7.146, 21.17], [-2.852, 6.623, 21.975], [-0.805, 0.578, 22.301], [-0.904, 3.764, 22.232], [-2.964, 9.891, 22.392], [-3.683, 3.568, 23.928], [1.947, 5.493, 23.258]]}, "structure_relaxed_in_r2scan": {"lattice_angstrom": [[4.012, 8.024, 0.0], [-8.024, 4.012, 0.0], [3.67, -2.572, 38.154]], "species": ["Sn", "Sn", "Pd", "Pd", "Sn", "Pd", "Sn", "Sn", "Pd", "Sn", "Pd", "Sn", "Sn", "In", "Sn", "In", "In", "In", "P", "P", "P", "P", "P", "Al", "Al", "Al", "Al", "Al", "P", "P", "P", "P", "P", "In", "In", "In", "In", "In", "P", "P", "P", "P", "P", "Al", "Al", "Al", "Al", "Al", "P", "P", "P", "P", "P", "In", "In", "In", "In", "In", "P", "P", "P", "P", "P", "Al", "Al", "Al", "Al", "Al", "P", "P", "P", "P", "P", "In", "In", "In", "In", "In", "P", "P", "P", "P", "P", "Al", "Al", "Al", "Al", "Al", "P", "P", "P", "P", "P", "In", "In", "In", "In", "In", "Sn", "Sn", "Pd", "Sn", "Pd", "Pd", "Sn", "Sn", "Sn", "Sn", "Pd", "Pd", "Sn", "Sn", "Sn", "Sn", "Sn", "Sn", "Sn", "Sn", "Sn", "Sn", "Pd", "Pd", "Sn", "Sn", "Sn", "Sn", "Sn", "Sn", "Sn", "Sn"], "cartesian_positions_angstrom": [[-1.256, 5.247, -14.2], [-3.041, 11.131, -14.173], [-2.047, 2.532, -14.257], [-4.31, 8.756, -14.397], [1.595, 5.883, -13.095], [0.357, 8.299, -13.078], [-4.245, 2.86, -12.72], [-4.079, 6.278, -12.903], [-6.238, 4.482, -11.951], [-0.952, 3.661, -11.76], [-6.279, 7.504, -11.968], [-1.128, 0.508, -11.996], [-2.026, 8.2, -11.713], [-2.136, 10.6, -10.004], [-1.92, 5.862, -9.909], [2.047, 5.399, -9.985], [-6.027, 5.961, -9.772], [-1.991, 1.914, -9.617], [-0.135, 10.054, -8.356], [0.081, 5.989, -8.332], [-4.051, 10.044, -8.363], [-3.933, 5.996, -8.291], [0.043, 2.009, -8.127], [-0.011, 8.032, -7.049], [-3.944, 8.049, -7.031], [3.972, 7.981, -6.954], [-3.998, 3.991, -6.985], [0.028, 4.043, -6.929], [-6.02, 3.999, -5.697], [2.07, 4.019, -5.699], [1.963, 8.025, -5.694], [-2.001, 4.014, -5.68], [-1.978, 8.021, -5.703], [-2.006, 10.03, -4.14], [-6.018, 6.018, -4.14], [2.006, 6.018, -4.14], [-2.006, 2.006, -4.14], [-2.006, 6.018, -4.14], [0.0, 10.03, -2.588], [-4.012, 6.018, -2.588], [-4.012, 10.03, -2.588], [0.0, 2.006, -2.588], [0.0, 6.018, -2.588], [-4.012, 4.012, -1.294], [-4.012, 8.024, -1.294], [0.0, 0.0, -1.294], [0.0, 4.012, -1.294], [0.0, 8.024, -1.294], [-6.018, 4.012, 0.0], [2.006, 4.012, 0.0], [2.006, 8.024, 0.0], [-2.006, 4.012, 0.0], [-2.006, 8.024, 0.0], [-2.006, 10.03, 1.552], [-6.018, 6.018, 1.552], [2.006, 6.018, 1.552], [-2.006, 2.006, 1.552], [-2.006, 6.018, 1.552], [0.0, 10.03, 3.104], [-4.012, 6.018, 3.104], [-4.012, 10.03, 3.104], [0.0, 2.006, 3.104], [0.0, 6.018, 3.104], [-4.012, 4.012, 4.398], [-4.012, 8.024, 4.398], [0.0, 0.0, 4.398], [0.0, 4.012, 4.398], [0.0, 8.024, 4.398], [-6.016, 4.009, 5.692], [2.006, 4.006, 5.694], [2.003, 8.017, 5.696], [-2.005, 4.004, 5.69], [-2.005, 8.025, 5.697], [-2.006, 2.001, 7.248], [-6.028, 6.011, 7.249], [-2.003, 6.011, 7.24], [1.999, 6.008, 7.25], [-1.987, 10.032, 7.254], [-4.013, 5.985, 8.776], [0.02, 9.965, 8.818], [-4.008, 10.089, 8.778], [-0.008, 2.034, 8.815], [-0.009, 5.97, 8.811], [-4.004, 8.044, 9.993], [-3.996, 3.966, 10.078], [0.039, 7.942, 10.133], [-0.04, 4.0, 10.17], [-0.024, 0.054, 10.119], [-2.027, 7.982, 11.294], [-5.972, 8.122, 11.322], [-6.013, 3.978, 11.369], [-2.073, 3.96, 11.501], [2.036, 7.973, 11.509], [-5.489, 6.063, 12.673], [-2.321, 6.059, 12.977], [-2.226, 9.952, 12.907], [2.717, 5.957, 13.035], [-2.643, 1.934, 12.991], [0.946, 3.238, 14.942], [-0.031, 6.717, 14.702], [-0.388, 9.439, 14.974], [-5.303, 3.898, 15.424], [-4.286, 6.386, 15.026], [2.206, 5.483, 15.663], [-3.037, 8.746, 15.636], [-2.123, 5.317, 16.269], [3.814, 7.645, 16.258], [-1.709, 2.375, 15.907], [0.253, 3.926, 17.696], [-1.864, 10.291, 17.673], [-5.224, 7.069, 17.484], [0.353, 8.802, 17.578], [-4.349, 4.434, 18.411], [1.66, 6.259, 18.224], [-1.478, 5.726, 19.166], [0.345, -0.131, 19.217], [-1.507, 2.386, 19.185], [-3.38, 8.579, 19.314], [-4.615, 1.888, 20.359], [1.455, 3.724, 20.326], [-3.132, 4.148, 20.813], [2.819, 6.158, 20.708], [-5.688, 5.018, 21.373], [0.295, 7.194, 21.221], [-2.835, 6.649, 21.974], [-0.773, 0.519, 22.226], [-0.872, 3.787, 22.234], [-2.935, 9.81, 22.368], [-3.644, 3.518, 23.926], [1.963, 5.494, 23.272]]}}], "notes_on_the_results": {"notes": ["in cell 1 the two interfaces together are rich in the semiconductor's anions, as the search could choose among a face's endings and add atoms; a real contact with fewer to draw on could have another barrier", "the search could add or remove atoms at the chemical potentials given, as if from a reservoir, and the interface energy includes what that gained; had the two crystals been their only source, with pure elements left over or the alloy's proportions shifted, the same cells would give 0.91 J/m², or less if those elements reacted in turn", "along (001) this ordered alloy is a stack of pure planes, and the search tried only three of each face's four endings, so which parent compound's layer meets the contact, and a surplus of up to a plane, may come from that limit or from only a slight preference"]}, "run_times": ["structure search with the learned potential PET-MAD, 2 runs (128 to 130 atoms): 364 to 574 s each on 16 vCPUs (AMD EPYC, Intel Xeon).", "r²SCAN relaxation in our DFT code, 2 runs (128 to 130 atoms): 100 to 263 s each on 16 vCPUs (AMD EPYC, Intel Xeon).", "r²SCAN single point in our DFT code (128 atoms): 473 s on 16 vCPUs (AMD EPYC).", "r²SCAN single point in our DFT code (130 atoms): 189 s on 16 vCPUs (AMD EPYC)."]}